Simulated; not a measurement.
{"formula": "CuSi2P3", "space_group": "Cc", "property": "piezoelectric response", "method": {"name": "r²SCAN, from the Berry phases and stresses of strained cells, the Born charges and the vibrations at Γ, at 0 K", "program": "dft", "known_error": "In our tests of r²SCAN on three crystals like wurtzite, d₃₃ was 2 to 20% from the measured one, and a soft crystal's coefficients, or those whose electrons' and atoms' parts largely cancel, can be much further off."}, "notes": ["The coefficients are the independent ones of one domain, in Voigt's notation, with x along a and y in the plane of a and b. e is for a held strain, and d for a free crystal."], "values": {"largest_longitudinal_e_C_per_m2": 0.32, "largest_longitudinal_d_pC_per_N": 1.8, "largest_shear_d_pC_per_N": 2.6, "size_of_hydrostatic_d_pC_per_N": 0.7, "largest_longitudinal_g_mV_m_per_N": 13.7, "largest_thickness_coupling_k2_percent": 0.4, "largest_shear_thickness_coupling_k2_percent": 0.4, "largest_clamped_film_e31f_C_per_m2": 0.24, "largest_harvesting_figure_GPa": 0.5, "e_C_per_m2": {"e11": 0.07, "e12": -0.15, "e13": 0.0, "e15": 0.13, "e24": 0.09, "e26": -0.12, "e31": 0.07, "e32": 0.06, "e33": -0.32, "e35": 0.03}, "d_pC_per_N": {"d11": 0.4, "d12": -0.7, "d13": 0.1, "d15": 1.9, "d24": 1.2, "d26": -1.3, "d31": 0.5, "d32": 0.6, "d33": -1.7, "d35": 0.6}, "elastic_constants_GPa": {"C11": 210, "C12": 60.9, "C13": 49.3, "C22": 208, "C23": 48.9, "C33": 215, "C44": 56.6, "C55": 56.9, "C66": 73.5, "C15": 16.1, "C25": -17.7, "C35": -0.8, "C46": -16.6}}, "structure": {"cell": {"a": 6.383, "b": 11.104, "c": 6.389, "beta": 109.06}, "sites": [["Cu", "4a", 0, 0.0859, 0], ["Si", "4a", 0.0054, 0.249, 0.4969], ["Si", "4a", 0.4834, 0.0824, 0.4958], ["P", "4a", 0.1176, 0.0832, 0.3728], ["P", "4a", 0.1245, 0.2527, 0.8769], ["P", "4a", 0.1267, 0.4183, 0.3739]], "relaxed_in": "r²SCAN", "starting_structure": "a calculated one from the Alexandria database"}, "ground_state": {"method": "r²SCAN", "program": "dft", "energy_above_hull_meV_per_atom": 0, "magnetic_order": "none"}, "notes_on_the_results": {"notes": ["The longitudinal e is largest in size along (x, y, z) = (−0.04, 0.00, 1.00), at −0.32 C/m². Of that, −0.73 comes from the electrons with the atoms held, and +0.41 from the atoms' shifts.", "A plate's most nearly longitudinal thickness vibration has a coupling k² of up to 0.4%, with the plate's normal along (x, y, z) = (−0.03, 0.00, 1.00). Along it, the static permittivity with the cell held is 14.4, and the stiffness against stretching is 215 GPa. A shear thickness vibration's k² is up to 0.4%, with the normal along (x, y, z) = (0.53, 0.00, 0.85).", "In a film that its substrate holds in the plane, the transverse coefficient e₃₁,f, which is the charge on its faces for a stretch in the plane, is up to 0.24 C/m² in size, with the film's normal along (x, y, z) = (0.89, 0.00, 0.46). The harvesting figure e₃₁,f²/ε is up to 0.5 GPa, with the normal along (x, y, z) = (0.89, 0.00, 0.46), where the film's relative permittivity is 13.4.", "In size, the largest longitudinal d is 1.8 pC/N, along (x, y, z) = (−0.07, 0.00, 1.00). The largest voltage coefficient g of a plate with electrodes on its faces, which is d over the free crystal's permittivity, both along its normal, is 13.7 mV m/N, along (x, y, z) = (−0.06, 0.00, 1.00). The largest shear coefficient of any cut is 2.6 pC/N in size, with the field along (x, y, z) = (0.48, 0.00, 0.88), and the shear in a plane that contains the field. The hydrostatic coefficient, which is the polarisation that an equal pressure on all sides gives, is 0.7 pC/N in size.", "The remaining notes are on the crystal's structure and ground state.", "At its size, the gap in r²SCAN is typically 20 to 40% too narrow, by our tests, and can be under half the real one."]}, "run_times": {"this_property": ["r²SCAN DFPT Γ-point phonons, permittivity and Born charges with their ground state (12 atoms, 192 k-points, 192-point k-mesh for the field's response in a reduced basis): 21 min on 16 vCPUs (AMD EPYC).", "r²SCAN single point with Berry-phase polarisation, 9 runs (12 atoms, 7×7×7 k-mesh): 21 to 58 s each on 16 vCPUs (AMD EPYC), summing to 5.3 min.", "Together these used 6.9 vCPU-hours."]}}